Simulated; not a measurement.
{"formula": "NbMnPd14", "space_group": "P4/mmm", "property": "orbital make-up of the electronic states", "method": {"name": "r²SCAN, with Löwdin's projections of the states", "program": "our DFT code", "known_error": "In our tests on 61 crystals, our DFT code and VASP agreed within 0.05 eV on a centre and 1 point on a share nine times in ten, but another choice of orbitals often changes a share by 10 to 60% of itself, and typically moves a centre by 0.1 eV, or by 0.3 for an early metal's d and 0.7 for a metal's p."}, "notes": ["Our DFT code projects the states on free atoms' orbitals, made orthogonal by Löwdin's method, and our own script averages over energy, so counts and shares are approximate.", "A shell's centre is the mean energy of the middle 80% of its filled states, over all its element's atoms, and its marks are the means around their 10% and 90% points. Its count includes its share of the bonds, so a formally empty shell has one too.", "Energies are from the Fermi level, and states are counted down to −12 eV, or −17 for Nb 4d. A shell may have gaps between its marks, so its centre is a mean and needn't be a level. Weight in a distant band can pull a mark far out, and the centre too.", "Densities of states are of both spins, and are converged to about 5%, except beside narrow peaks and in dips. Those at the Fermi level are averaged over about 0.1 eV, so beside a steep edge they take in its tail.", "The rest of the states lies in shells that aren't named, such as most elements' outer s, or in no orbital, as between the atoms. Most metals' empty p shells aren't projected on, so their neighbours' counts and shares take in part of that weight.", "The remaining notes are on the crystal's structure and ground state.", "r²SCAN can give a metal moments that are too large, or that the real one lacks, and can choose the wrong order."], "caution": "The crystal's structure or ground state is in some doubt; see the notes after the results.", "structure": {"cell": {"a": 5.554, "c": 7.785}, "sites": [["Nb", "1a", 0, 0, 0], ["Mn", "1c", 0.5, 0.5, 0], ["Pd", "1b", 0, 0, 0.5], ["Pd", "1d", 0.5, 0.5, 0.5], ["Pd", "2e", 0, 0.5, 0.5], ["Pd", "2f", 0, 0.5, 0], ["Pd", "8r", 0.2486, 0.2486, 0.2443]], "relaxed_in": "r²SCAN", "starting_structure": "a calculated one from the Alexandria database"}, "values": {"filled_shells": {"Nb 4d": {"electrons_per_atom": 3.8, "centre_eV": -3.39, "lower_mark_eV": -5.2, "upper_mark_eV": -0.9}, "Mn 3d": {"electrons_per_atom": 5.4, "centre_eV": -2.97, "lower_mark_eV": -4.8, "upper_mark_eV": -1.1}, "Pd 4d": {"electrons_per_atom": 9.3, "centre_eV": -2.69, "lower_mark_eV": -4.7, "upper_mark_eV": -0.6}}, "states_at_the_fermi_level_per_eV_per_atom": 0.85, "mean_states_per_eV_per_atom_in_ranges_from_the_fermi_level": {"−1.5 to 0 eV": 1.51, "−0.3 to 0 eV": 1.16, "0 to 0.3 eV": 0.67, "0 to 1.5 eV": 0.47}, "shares_at_the_fermi_level_percent": {"Pd 4d": 81, "Nb 4d": 5, "Mn 3d": 1, "the rest": 13}, "states_at_the_fermi_level_per_eV_per_atom_of_its_element": {"Nb 4d": 0.73, "Mn 3d": 0.18, "Pd 4d": 0.78}}, "ground_state": {"method": "r²SCAN", "program": "our DFT code", "energy_above_hull_meV_per_atom": 29, "magnetic_order": "ferromagnetic", "kind_of_order_is_decided_in_this_method": false}, "notes_on_the_results": {"notes": ["Within 1.5 eV of the Fermi level the density of states, per eV and atom and averaged over about 0.1 eV, is highest (1.88) at the lower end of that range. Within 1.5 eV of the Fermi level it is lowest (0.30) at +0.95 eV.", "The remaining notes are on the crystal's structure and ground state.", "The magnetic order is undecided, since the lowest states are too close to rank with confidence."]}, "run_times": {"this_property": ["Our DFT code, r²SCAN single point with density of states (16 atoms, 245 k-points, 1,296-point k-mesh for the density of states, spin-polarised): 1.7 min on 16 vCPUs (Intel Xeon)."]}}